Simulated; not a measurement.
{"formula": "La3IrAl3Si2", "space_group": "P-62m", "property": "electric field gradients and quadrupole couplings", "method": {"name": "r²SCAN", "program": "dft", "known_error": "These runs use's own PAW data, which differ from the ground state's."}, "notes": ["The gradients are for atoms at rest. Vzz is the tensor's principal value of largest size. A coupling is the size of eQVzz/h, for the isotope's tabulated quadrupole moment Q (Stone, IAEA, INDC(NDS)-0833, 2021).", "Spin–orbit coupling is left out, which can move the gradients at and beside Ir. In our tests it moved some heavy elements' by next to nothing, and Bi's in Bi₂Se₃ by over half."], "caution": "Some of these results are doubtful; see the notes after them.", "values": {"sites": {"La": {"Vzz_1e21_V_per_m2": -4.16, "asymmetry": 0.25, "isotope": "139La", "quadrupole_coupling_size_MHz": 20.7, "highest_NQR_line_MHz": 4.42}, "Ir": {"Vzz_1e21_V_per_m2": 0.91, "asymmetry": 0.0, "Vzz_axis": "along c", "isotope": "191Ir", "quadrupole_coupling_size_MHz": 18.0, "highest_NQR_line_MHz": 9.02}, "Al": {"Vzz_1e21_V_per_m2": -3.0, "asymmetry": 0.27, "isotope": "27Al", "quadrupole_coupling_size_MHz": 10.6, "highest_NQR_line_MHz": 3.15}, "Si": {"Vzz_1e21_V_per_m2": -5.27, "asymmetry": 0.0}}}, "structure": {"cell": {"a": 7.255, "c": 4.374}, "sites": [["La", "3f", 0.4135, 0, 0], ["Ir", "1a", 0, 0, 0], ["Al", "3g", 0.7805, 0, 0.5], ["Si", "2d", "1/3", "2/3", 0.5]], "relaxed_in": "r²SCAN", "starting_structure": "a calculated one from the Alexandria database"}, "ground_state": {"method": "r²SCAN", "program": "dft", "energy_above_hull_meV_per_atom": 46, "magnetic_order": "none"}, "notes_on_the_results": {"notes": ["By Löwdin's projections in the DFT code, Ir's d orbitals hold 8.01 electrons, and dxy + dx²−y² − (dxz + dyz)/2 − dz² is +0.16, with z along the axis of Vzz. These counts move charge from anions to cations, so they compare only between sites with like neighbours, and to about 0.03 electron. A positive imbalance makes Vzz more positive, but uneven p orbitals, which aren't counted, often outweigh it.", "The gradient at Ir is less sure than the known error says.", "At La, Al and Si, a coarser mesh of k-points may change the gradient by up to a quarter, or by 0.04 × 10²¹ V/m² where it is small."]}, "run_times": {"this_property": ["r²SCAN single point with electric field gradients (9 atoms, 2,736 k-points): 86 s on 4 vCPUs (Intel Xeon).", "r²SCAN single point with electric field gradients on a coarser k-mesh as a check (9 atoms, 1,215 k-points): 44 s on 4 vCPUs (Intel Xeon).", "r²SCAN single point (9 atoms, 539 k-points): 23 s on 4 vCPUs (AMD EPYC).", "Together these used 10 vCPU-minutes."]}}